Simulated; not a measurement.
{"formula": "Rb2MgPo2", "space_group": "Ibam", "property": "effective masses", "method": {"name": "r²SCAN+rVV10 without spin–orbit coupling or phonons, as the bare bands' conductivity masses, averaged over each edge's carriers at 300 K", "program": "The DFT code and BoltzTraP2 26.3.1", "known_error": "Without spin–orbit coupling, masses in compounds of Tl, Pb, Bi, Po or At can be far off, and in our tests on two lead chalcogenides were about four times the measured ones or more."}, "notes": ["A carrier's mass is the harmonic mean over directions.", "The distance to the next band is the least at one k-point, among the states within 0.1 eV of the edge.", "Spin–orbit coupling on its heavy atoms can change the masses markedly.", "Coordinates of k are in the reciprocal axes of the conventional cell.", "The remaining notes are on the crystal's structure and ground state.", "Nearly all the compounds of Po from which the hull is built are copies of like elements' compounds, so a missing competing phase is likelier than usual.", "Without spin–orbit coupling, the gap in r²SCAN+rVV10 of a compound of Pb, Bi or Po can be far wider than the real one, as it is in PbTe and Bi₂Te₃.", "With spin–orbit coupling a gap in r²SCAN+rVV10 is usually too narrow, so it needn't be nearer the real one than the gap without."], "caution": "Some of these results are doubtful; see the notes after them.", "values": {"electron_mass_mₑ": 0.2, "electron_masses_by_direction_mₑ": {"along c": 0.19, "along a": 0.21, "along b": 0.21}, "electron_density_of_states_mass_mₑ": 0.2, "effective_density_of_conduction_states_at_300_K_per_cm3": 2.2e+18, "conduction_bottom_at": "Γ", "distance_to_the_next_conduction_band_eV": 1.43, "hole_mass_mₑ": 1.7, "hole_masses_by_direction_mₑ": {"along c": 0.93, "along b": 1.9, "along a": 8.7}, "hole_density_of_states_mass_mₑ": 2.1, "effective_density_of_valence_states_at_300_K_per_cm3": 7.4e+19, "valence_top_at": "zone-boundary point k = (0, 1, 0)", "distance_to_the_next_valence_band_eV": 0.13}, "structure": {"cell": {"a": 7.848, "b": 14.974, "c": 7.284}, "sites": [["Rb", "8j", 0.1732, 0.3566, 0], ["Mg", "4a", 0, 0, 0.25], ["Po", "8j", 0.1982, 0.1084, 0]], "relaxed_in": "r²SCAN+rVV10", "starting_structure": "a guess, made by putting other elements into another crystal's structure, with its cell estimated from like compounds, by learned potentials and a fit to DFT's volumes"}, "ground_state": {"method": "r²SCAN+rVV10", "program": "dft", "energy_above_hull_meV_per_atom": 0, "magnetic_order": "none"}, "notes_on_the_results": {"notes": ["With spin–orbit coupling the valence top is at Γ, so the holes' masses may differ from these."]}, "run_times": {"this_property": ["r²SCAN+rVV10 single point with band energies, 6 runs (10 atoms, 32 k-points): from 16 s (bands at 30 k-points) to 66 s (bands at 320 k-points) on 16 vCPUs (Intel Xeon), summing to 4.3 min.", "BoltzTraP2, band interpolation and Boltzmann transport (10 atoms, 5 bands, 498 irreducible k-points): 13 s on 4 vCPUs (AMD EPYC).", "Together these used 70 vCPU-minutes."]}}